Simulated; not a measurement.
{"series": "Zr adatoms on faces of Ni", "what_changes": "the face", "about": "These values are gathered from the members' own records, and the series may have further members that aren't given here. A pair of members is compared in the methods that have both. The methods disagree on it if two put it in opposite orders, each by more than any stated margin, and it's otherwise too close to tell if one is within that margin. Signs are counted likewise. A percentage is null where the mean size is within the margin. Agreement between methods doesn't show that they're right.", "quantities": [{"quantity": "barrier for hopping, in the easiest direction, in eV", "methods_and_checks": ["Plane-wave PAW in the DFT code. Sites and paths were searched on a learned potential that was corrected to each member's first method, and were converged in every semilocal one, while any hybrid's values are single points. A barrier for hopping is the highest saddle on the lowest route that was found from the adatom's lowest site to a copy of it, less that site's energy. On flat faces, mostly of metals, r²SCAN+rVV10's barriers have a median error of 26% against 87 measurements, which misses our mark of 20%."], "members": [{"member": "Ni(100)", "note": "Its own record lists a doubt, and the adatom is only metastable on the surface.", "RPBE": 0.562, "r²SCAN+rVV10": 0.491}, {"member": "Ni(111)", "RPBE": 0.111, "r²SCAN+rVV10": 0.118}], "agreement": {"margin": 0.02, "r²SCAN+rVV10 against RPBE": {"on_each_member's_sign": {"agree": 2, "disagree": 0}, "on_each_pair's_order": {"agree": 1, "disagree": 0}, "mean_difference": -0.032, "mean_absolute_difference_as_percent_of_the_mean_size": 11.6, "mean_absolute_difference_in_changes_between_members_as_percent_of_their_mean_size": 17.3}}}, {"quantity": "adsorption energy, in eV", "methods_and_checks": ["Plane-wave PAW in the DFT code. Sites and paths were searched on a learned potential that was corrected to each member's first method, and were converged in every semilocal one, while any hybrid's values are single points. An adsorption energy is from the clean slab and the free atom, and is negative where the atom binds. Against 26 measured adsorption energies of metal atoms, nearly all on metals, r²SCAN+rVV10's median error is 26% (0.53 eV; always guessing the measured median gives 15%), and it binds too strongly in 21. That misses our mark of 10%."], "members": [{"member": "Ni(100)", "note": "Its own record lists a doubt, and the adatom is only metastable on the surface.", "RPBE": -6.164, "r²SCAN+rVV10": -6.584}, {"member": "Ni(111)", "RPBE": -5.91, "r²SCAN+rVV10": -6.229}], "agreement": {"margin": 0.02, "r²SCAN+rVV10 against RPBE": {"on_each_member's_sign": {"agree": 2, "disagree": 0}, "on_each_pair's_order": {"agree": 1, "disagree": 0}, "mean_difference": -0.369, "mean_absolute_difference_as_percent_of_the_mean_size": 6.1, "mean_absolute_difference_in_changes_between_members_as_percent_of_their_mean_size": 39.8}}}]}